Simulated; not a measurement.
{"formula": "Ba3FeGe5O14", "space_group": "C2", "property": "effective masses", "method": {"name": "r²SCAN+U without spin–orbit coupling or phonons, as the bare bands' conductivity masses, averaged over each edge's carriers at 300 K", "program": "The DFT code and BoltzTraP2 26.3.1"}, "notes": ["A carrier's mass is the harmonic mean over directions.", "The distance to the next band is the least at one k-point, among the states within 0.1 eV of the edge.", "A density-of-states mass is that of one band with both spins which would hold as many carriers.", "The moments are held in their order, which a real crystal may have lost at 300 K. Another order, even of nearly the same energy, can halve or double a heavy mass.", "Values are capped at 50 mₑ. A heavier mass is only rough, and the interpolation's noise can make it far too light.", "These masses can depend strongly on the U, and with the same U two codes differed by a quarter in one of our tests. Real carriers in such a crystal may hop as small polarons, which are left out.", "The remaining notes are on the crystal's structure and ground state.", "The crystal's structure is within 0.1 Å of space group P321.", "In our tests on oxides, the gap in r²SCAN with a U missed measured ones by 0.5 eV on average, and was about as often too wide as too narrow.", "r²SCAN+U can choose the wrong magnetic order, or give one to a crystal that really has none.", "With a U, an order of the d orbitals can distort a crystal far more than it really does."], "caution": "Some of these results are doubtful; see the notes after them.", "structure": {"cell": {"a": 14.753, "b": 8.487, "c": 5.372, "beta": 90.23}, "sites": [["Ba", "2a", 0, 0, 0], ["Ba", "4c", 0.2061, 0.3806, 0.9998], ["Fe", "2a", 0, 0.5851, 0], ["Ge", "2b", 0, 0.3392, 0.5], ["Ge", "4c", 0.1251, 0.7109, 0.4986], ["Ge", "4c", 0.1664, 0.0871, 0.5052], ["O", "4c", 0.0558, 0.7566, 0.2519], ["O", "4c", 0.0578, 0.4178, 0.2527], ["O", "4c", 0.0797, 0.2006, 0.6489], ["O", "4c", 0.1141, 0.5817, 0.7412], ["O", "4c", 0.153, 0.8996, 0.6492], ["O", "4c", 0.1665, 0.0866, 0.1884], ["O", "4c", 0.2336, 0.661, 0.3494]], "relaxed_in": "r²SCAN+U (U = 2.5 eV on Fe)", "starting_structure": "a calculated one from the Materials Project"}, "values": {"electron_mass_mₑ": 0.42, "electron_masses_by_direction_mₑ": {"at 5° from a": 0.41, "along b": 0.42, "at 5° from the normal to the ab plane": 0.43}, "electron_density_of_states_mass_mₑ": 0.4, "effective_density_of_conduction_states_at_300_K_per_cm3": 6.4e+18, "conduction_bottom_at": "Γ", "distance_to_the_next_conduction_band_of_its_spin_eV": 1.66, "distance_to_the_conduction_bottom_of_the_other_spin_eV": 0.0, "hole_mass_mₑ": 13, "hole_masses_by_direction_mₑ": {"along c": 4.7, "along a": "over 50", "along b": "over 50"}, "hole_density_of_states_mass_mₑ": 7.3, "effective_density_of_valence_states_at_300_K_per_cm3": 5e+20, "valence_top_at": "Γ", "distance_to_the_next_valence_band_of_its_spin_eV": 2.3, "distance_to_the_valence_top_of_the_other_spin_eV": 1.29}, "ground_state": {"method": "r²SCAN+U", "program": "dft", "energy_above_hull_meV_per_atom": 11, "magnetic_order": "ferromagnetic", "kind_of_order_is_decided_in_this_method": false}, "notes_on_the_results": {"notes": ["Holes, whose edge lies at Γ: 4.67 mₑ along c, 200 along a and 260 along b, with a harmonic mean of 13.4. Their density-of-states mass, that of one band with both spins which would hold as many carriers as all their valleys do, is 7.31 mₑ. At the edge's own wavevector, the next band of its spin lies 2.45 eV lower. Among the states within 0.1 eV of the edge, that vertical distance falls to about 2.30 eV. The other spin's edge lies about 1.29 eV lower.", "The remaining notes are on the crystal's structure and ground state.", "The crystal's relaxation began in space group P321 with 23 atoms in the primitive cell, and didn't keep that symmetry.", "The magnetic order is undecided, since the lowest states are too close to rank with confidence.", "The gap depends on the order: in r²SCAN+U and on the same k-points, another state, with opposed spins and no net moment, has a gap that is 0.07 eV wider."], "on_the_method": {"known_error": "We have no test on magnets or on bands as narrow as its holes', whose masses depend strongly on the functional and the U, and whose real carriers often hop as small polarons."}}, "run_times": {"this_property": ["r²SCAN+U single point with band energies, 6 runs (23 atoms, 128 k-points, spin-polarised): from 57 s (bands at 48 k-points) to 2.3 min (bands at 320 k-points) on 16 vCPUs (AMD EPYC), summing to 10 min.", "BoltzTraP2, band interpolation and Boltzmann transport (23 atoms, 3 bands, 363 irreducible k-points): 14 s on 4 vCPUs (Intel Xeon).", "Together these used 2.7 vCPU-hours."]}}